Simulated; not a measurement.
{"formula": "Hf4MoPd3", "space_group": "P4/mmm", "property": "plasma frequency and Fermi velocity", "method": {"name": "r²SCAN", "program": "The DFT code and BoltzTraP2 26.3.1", "known_error": "In our tests on 28 metals, its plasma frequencies missed the measured ones by 13% in the median and were mostly too high, most of all in the magnets Fe and FeSn, at 1.7 and 2.6 times the measured."}, "notes": ["BoltzTraP2 interpolated the bands from 2310 irreducible k-points. The sums over the Fermi surface are at 300 K, without spin–orbit coupling. The plasma frequency is Drude's, unscreened. All electrons are taken to have one mean free path λ, which isn't calculated. Correlations that make electrons heavier are left out."], "values": {"plasma_frequency_eV": 4.72, "rms_fermi_velocity_1e5_m_per_s": 4.22, "resistivity_times_mean_free_path_1e-16_ohm_m2": 10.0, "lowest_plasma_frequency_eV": 4.36, "highest_plasma_frequency_eV": 4.9, "resistivity_times_mean_free_path_along_best_axis_1e-16_ohm_m2": 9.33, "resistivity_times_mean_free_path_along_worst_axis_1e-16_ohm_m2": 11.7}, "structure": {"cell": {"a": 3.302, "c": 13.295}, "sites": [["Hf", "2g", 0, 0, 0.1193], ["Hf", "2g", 0, 0, 0.3744], ["Mo", "1c", 0.5, 0.5, 0], ["Pd", "1d", 0.5, 0.5, 0.5], ["Pd", "2h", 0.5, 0.5, 0.2507]], "relaxed_in": "r²SCAN", "starting_structure": "a calculated one from the Alexandria database"}, "ground_state": {"method": "r²SCAN", "program": "dft", "energy_above_hull_meV_per_atom": 58, "magnetic_order": "none"}, "notes_on_the_results": {"notes": ["The plasma frequency is 4.90 eV in the ab plane and 4.36 along c, with a root mean square of 4.72. On their own k-mesh, these sums have 0.87 states per eV and atom at the Fermi level.", "The resistivity times λ is 9.33 × 10⁻¹⁶ Ω m² in the ab plane and 11.7 along c, with a harmonic mean of 10.0."]}, "run_times": {"this_property": ["r²SCAN single point with band energies, 2 runs (8 atoms, 288 k-points): 34 s (bands at 63 k-points) and 53 s (bands at 156 k-points) on 4 vCPUs (Intel Xeon).", "r²SCAN single point with band energies, 8 runs (8 atoms, 288 k-points): from 12 s to 26 s (both of those: bands at 320 k-points) on 16 vCPUs, summing to 2.5 min.", "BoltzTraP2, band interpolation and Boltzmann transport, 5 runs (8 atoms): from 6 s (8 bands, 63 irreducible k-points) to 40 s (9 bands, 2,310 irreducible k-points) on 4 vCPUs (Intel Xeon), summing to 71 s.", "Together these used 51 vCPU-minutes."]}}